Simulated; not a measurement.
{"formula": "CuFeS2", "space_group": "I-42d", "property": "sound speeds, the Debye temperature, and rough estimates of the thermal conductivity", "method": {"name": "Christoffel's equation for sound, starting from the crystal as relaxed in AM05", "program": "VASP 6.6.1", "run_in": "AM05", "by_quantity": ["Debye temperature, longitudinal speed of sound, transverse speed of sound: AM05, from the elastic constants"], "in_general": "The elastic constants, from strained cells in the ground state's own method, give the speeds and the Debye temperature. Cahill's model gives the conductivity of a glass, and Slack's formula a rough one for the crystal, with no scattering calculated and the anharmonicity guessed from Poisson's ratio. In our test on 51 measured crystals, with r²SCAN's elastic constants, Slack's was typically off by a factor of 2.6, either way. The ground state's own program gives the stresses. Our own scripts fit the elastic constants to them, and apply the published formulas.", "caveats": ["The ground state's runs didn't search the filling of the open d or f shell, so a state of lower energy, perhaps with a gap, may have been missed."]}, "structure": {"cell": {"a": 5.165, "c": 10.18}, "sites": [["Cu", "4a", 0, 0, 0], ["Fe", "4b", 0, 0, 0.5], ["S", "8d", 0.2612, 0.25, 0.125]], "relaxed_in": "AM05", "starting_structure": "a measured one from the Crystallography Open Database"}, "values": {"longitudinal_sound_speed_of_a_polycrystal_in_km/s": 4.88, "shear_sound_speed_of_a_polycrystal_in_km/s": 2.21, "Debye_mean_of_the_sound_speeds_in_km/s": 2.48, "highest_sound_speed_in_any_direction_in_km/s": 5.05, "lowest_sound_speed_in_any_direction_in_km/s": 1.85, "acoustic_impedance_of_a_polycrystal_in_MRayl": 21.9, "Debye_temperature_from_the_elastic_constants_in_K": 287, "least_lattice_thermal_conductivity_at_300_K_by_Cahill's_model_in_W/(m_K)": 0.72, "lattice_thermal_conductivity_at_300_K_by_Slack's_formula_in_W/(m_K)": null}, "notes_on_the_results": {"notes": ["Sound, from the elastic constants by VASP's AM05: in a polycrystal 4.88 km/s lengthwise and 2.21 in shear, from a bulk modulus of 78.0 GPa, a shear modulus of 21.8 GPa and a density of 4.49 g/cm³. Its acoustic impedance is 21.9 MRayl.", "The three waves' speeds in km/s are 4.68, 2.47 and 2.46 along a; 4.71, 2.46 and 2.46 along c. Over all directions they range from 1.85 to 5.05.", "Debye temperature: 287 K, from a mean speed of 2.48 km/s, which is over the single crystal's directions and weights the slowest waves most.", "Cahill's model gives 0.72 W/(m K) at 300 K for the conductivity that its lattice would have as a glass, which is roughly the least that it could have.", "In AM05 it is a metal, whose electrons carry and scatter heat, so Slack's estimate is left out."]}, "run_times": {"this_calculation": ["The learned potential PET-OMat, finite-difference Hessian to precondition DFT's relaxation, 5 runs (8 atoms): 9 to 12 s each on 4 vCPUs (Intel Xeon), summing to 52 s.", "VASP, AM05 relaxation in a fixed cell for the elastic constants, 5 runs (8 atoms, 13×13×13 k-mesh, spin-polarised): from 15 min (2 steps) to 2.2 h (5 steps) on 16 vCPUs, summing to 6.5 h.", "Together these used 104 vCPU-hours."]}}